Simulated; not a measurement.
{"formula": "MgV2O4", "space_group": "Pbcm", "property": "relaxed structure and formation energy", "method": {"name": "r²SCAN+U (U = 1 eV on V)", "program": "dft", "known_error": "On oxides and halides with a U in our tests, it missed measured formation enthalpies by 0.03 eV per atom and volumes by 1% on average. Its competing phases and elements may have used any of our builds. Put on one zero, their energies agreed within 0.13 meV per atom in nine of ten, but about one magnetic run in fifty ended in another state."}, "notes": ["A learned potential took the relaxation's first steps, and DFT finished it. No distortion of lower symmetry was looked for, except any that an order of spins or orbitals brings, so the crystal may be unstable against one.", "The hull is built from a list of measured and predicted phases of these elements, in the same method. Most of those were relaxed by a learned potential and then loosely by DFT, which in a few left the potential's cell as it was.", "The energies of the metals with a U, and of O₂, F₂ and Cl₂, each have a shift that is fitted to measured formation enthalpies.", "A label such as O1 counts that element's sites, in the structure's order.", "The formation energy is relative to hcp Mg, V's fitted energy and O₂'s fitted energy.", "Its gap is called direct or indirect in the zone of the magnetic cell, which is twice as large as the crystal's primitive cell and folds its bands.", "In our tests on oxides, the gap in r²SCAN with a U missed measured ones by 0.5 eV on average, and was about as often too wide as too narrow.", "r²SCAN+U can choose the wrong magnetic order, or give one to a crystal that really has none."], "caution": "Some of these results are doubtful; see the notes after them.", "values": {"formation_energy_eV_per_atom": -2.638, "energy_above_hull_meV_per_atom": 62, "band_gap_eV": 1.3, "gap_is_direct": false, "least_direct_gap_eV": 1.33, "density_g_per_cm3": 4.67, "volume_Å3_per_atom": 9.66, "magnetic_order": "antiferromagnetic", "kind_of_order_is_decided_in_this_method": true, "net_moment_μB_per_formula_unit": 0.0, "dimensions_of_bonding": 3, "is_polar": false, "nearest_neighbours_Å": {"V–O": 1.95, "Mg–O": 2.05}, "neighbours": {"Mg": "8 O (6 at 2.05 to 2.25 and 2 at 2.68 Å)", "V": "6 O at 1.95 to 2.09 Å [VO₆ octahedron, angles 83 to 99°]", "O1": "4 V (2 at 1.99 and 2 at 2.09 Å) and 2 Mg at 2.68 Å", "O2": "2 V at 1.95 Å and 2 Mg at 2.05 and 2.07 Å", "O3": "3 V (1 at 1.99, 1 at 2.04 and 1 at 2.09 Å) and 2 Mg at 2.19 and 2.25 Å"}, "shortest_distances_of_other_pairs_Å": {"Mg–Mg": 2.88, "V–V": 2.88, "Mg–V": 3.0}, "lowest_mixture_of_other_formulas": [{"formula": "V2O3", "space_group": "C2/c", "share_of_atoms": 0.714, "formation_energy_eV_per_atom": -2.517, "structure_is_from": "the Materials Project"}, {"formula": "MgO", "space_group": "Fm-3m", "share_of_atoms": 0.286, "formation_energy_eV_per_atom": -3.047, "structure_is_from": "the Materials Project"}], "energy_above_that_mixture_meV_per_atom": 30}, "measured": ["Measured on MgV2O4 (magnesiocoulsonite, Fd-3m): density 4.31 g/cm³.", "Measured on MgV2O4 (spinel, Fd-3m): density 4.246 g/cm³ (X-ray density).", "Measured on MgV2O4 (Fd-3m): volume 10.66 Å³/atom (diffraction)."], "structure": {"cell": {"a": 2.876, "b": 9.657, "c": 9.734}, "sites": [["Mg", "4d", 0.2236, 0.1338, 0.25], ["V", "8e", 0.2625, 0.6194, 0.5726], ["O", "4c", 0.2135, 0.25, 0], ["O", "4d", 0.2827, 0.7865, 0.25], ["O", "8e", 0.2614, 0.5238, 0.1147]], "relaxed_in": "r²SCAN+U (U = 1 eV on V)", "before_relaxation": {"source": "a calculated one from the Materials Project", "space_group": "Pbcm", "cell": {"a": 2.966, "b": 9.794, "c": 9.914}, "sites": [["Mg", "4d", 0.2299, 0.1369, 0.25], ["V", "8e", 0.2597, 0.6178, 0.5732], ["O", "4c", 0.213, 0.25, 0], ["O", "4d", 0.275, 0.7858, 0.25], ["O", "8e", 0.2593, 0.522, 0.1141]]}}, "notes_on_the_results": {"notes": ["Through its 8 O, Mg shares faces with 2 Mg, edges with 10 V, and corners with 2 Mg and 4 V. Through its 6 O, V shares edges with 5 Mg and 5 V, and corners with 2 Mg and 3 V (V–O–V 124 to 177°).", "The crystal lies 62 meV per atom above another structure of this formula, one from the Materials Project in space group I4_1/a. That structure has a formation energy of −2.700 eV per atom and 10.7 Å³ per atom, and is listed with 14 atoms in its primitive cell. On its own mesh of k-points, that structure's gap is 1.4 eV in r²SCAN+U (a full calculation may find another magnetic order, and a gap that differs by about 1 eV).", "Occupations of the d shells' natural orbitals, out of 1 for each spin, with U = 1 eV on V: V, majority 0.98, 0.97, 0.29, 0.21, 0.16 and minority 0.24, 0.19, 0.11, 0.10, 0.08.", "The electrons with a U may settle in several states, and this is the lowest that a search found in this cell."]}, "run_times": {"relaxation_and_ground_state": ["The learned potential PET-OMat, first guess at the structure, which DFT may not use (28 atoms): 13 s on 4 vCPUs (AMD EPYC).", "r²SCAN+U single point, 9 runs (28 atoms): from 13 s (40 k-points, light settings) to 63 s (32 k-points, spin-polarised) on 4 vCPUs (Intel Xeon), summing to 6.6 min.", "r²SCAN+U single point, 42 runs (spin-polarised): from 6 s to 42 s (both of those: 28 atoms, 40 k-points, light settings) on 16 vCPUs, summing to 15 min.", "r²SCAN+U search for the lowest filling of the orbitals, 2 runs (spin-polarised, light settings): 89 s (56 atoms, 8 k-points) and 23 min (28 atoms, 12 k-points) on 4 vCPUs (Intel Xeon).", "r²SCAN+U relaxation, 8 runs (spin-polarised): from 21 s (28 atoms, 32 k-points, 8 steps) to 63 s (28 atoms, 90 k-points, 8 steps) on 16 vCPUs, summing to 5.5 min.", "r²SCAN+U single point with band energies, 2 runs (56 atoms, 72 k-points, spin-polarised): 51 s (bands at 18 k-points) and 73 s (bands at 55 k-points) on 16 vCPUs (Intel Xeon).", "Together these used 8.2 vCPU-hours."]}}